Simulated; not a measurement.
{"formula": "CaZr(SO4)3", "space_group": "R3c", "property": "lattice thermal conductivity", "of": {"temperature_K": 300}, "method": {"name": "the phonons' Boltzmann equation by relaxation times, with three-phonon and isotope scattering, and wave-like tunnelling between branches, on forces from r²SCAN", "program": "The DFT code and phono3py 4.13, with our own scripts for the force constants", "known_error": "In our tests near 300 K, some in PBEsol, crystals that were too anharmonic for this method or had imaginary modes came out at 0.3 to 4 times the measured value."}, "notes": ["The crystal is taken as perfectly ordered, and any mixing of its elements on one kind of site, as in a solid solution, would usually lower the conductivity, and greatly if their masses differ widely.", "An element's sites are numbered in the order in which the structure lists them.", "Wavevectors q are in the reciprocal axes of the conventional cell.", "The remaining notes are on the crystal's structure and ground state.", "The gap in r²SCAN is typically 20 to 30% too narrow, by our tests."], "caution": "Some of these results are doubtful; see the notes after them.", "values": {"conductivity_W_per_m_K": null}, "structure": {"cell": {"a": 8.993, "c": 23.618}, "sites": [["Ca", "6a", 0, 0, -0.0044], ["Zr", "6a", 0, 0, 0.2075], ["S", "18b", 0.0682, 0.3731, 0.2728], ["O", "18b", 0.0283, 0.2073, 0.5582], ["O", "18b", 0.0747, 0.2132, 0.2585], ["O", "18b", 0.0958, 0.4373, 0.6237], ["O", "18b", 0.1906, 0.4527, 0.3218]], "relaxed_in": "r²SCAN", "starting_structure": "a calculated one from the Materials Project"}, "ground_state": {"method": "r²SCAN", "program": "dft", "energy_above_hull_meV_per_atom": 2, "magnetic_order": "none"}, "notes_on_the_results": {"notes": ["The conductivity isn't settled, since the fitted force constants give imaginary phonons, among them one of 6i cm⁻¹ at q = (1/2, 0, 0) (in the Brillouin zone of R3c), with 80% of its kinetic energy on O (25% on O3 and 21% on O1) and 13% on S, which may be the fit's error or a real instability.", "With the imaginary modes simply left out, phono3py gives 0.96 W/(m K) at 300 K, as a mean over directions, with principal values from 0.93 to 1.0. That is by relaxation times and tunnelling, and without four-phonon scattering. It may be far off, and counts as no value. In our test in DFT, five real crystals with modes of up to 110i cm⁻¹ came out at 0.3 to 1.9 times their measured conductivities.", "In its harmonic spectrum, by frozen waves, a mode at Γ or on the zone's boundary is too soft, beside the calculation's noise, to be sure of its frequency or that it's real."]}, "run_times": {"this_property": ["Drawing of randomly displaced supercells: 3 s on 4 vCPUs (AMD EPYC).", "r²SCAN single point, 52 runs: from 8 s (102 atoms, 2 k-points) to 35 s (136 atoms, 4 k-points) on 16 vCPUs, summing to 16 min.", "r²SCAN DFPT permittivity and Born charges with their ground state (34 atoms, 16 k-points, further k-points of its own for the field's response): 23 s on 16 vCPUs (AMD EPYC).", "phono3py, harmonic phonons, after a fit of force constants to given forces (34 atoms, 225 q-points): 2.7 min on 16 vCPUs (AMD EPYC).", "phono3py, phonon Boltzmann transport by relaxation times with three-phonon scattering, after a fit of force constants to given forces (34 atoms, 225 q-points): 5.9 min on 16 vCPUs (AMD EPYC).", "Together these used 6.8 vCPU-hours."]}}